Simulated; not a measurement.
{"formula": "Nb5VRh2", "space_group": "P-4m2", "property": "relaxed structure and formation energy", "method": {"name": "r²SCAN", "program": "dft", "known_error": "On magnetic metals in our tests, it missed measured formation enthalpies by 0.08 eV per atom and volumes by 2% on average. Its competing phases and elements may have used any of our builds. Put on one zero, their energies agreed within 0.13 meV per atom in nine of ten, but about one magnetic run in fifty ended in another state."}, "notes": ["A learned potential took the relaxation's first steps, and DFT finished it. No distortion of lower symmetry was looked for, except any that an order of spins or orbitals brings, so the crystal may be unstable against one.", "The hull is built from a list of measured and predicted phases of these elements, in the same method. Most of those were relaxed by a learned potential and then loosely by DFT, which in a few left the potential's cell as it was.", "In our tests the cohesive energies of 22 transition metals missed by 0.4 eV per atom on average, and a compound carries its elements' errors in proportion.", "The states at the Fermi level are averaged over about 0.1 eV.", "A label such as Nb1 counts that element's sites, in the structure's order.", "The formation energy is relative to bcc Nb, bcc V and fcc Rh.", "Our list of phases has no other structure of this formula, so none was compared.", "r²SCAN can give a metal moments that are too large, or that the real one lacks, and can choose the wrong order."], "caution": "Some of these results are doubtful; see the notes after them.", "structure": {"cell": {"a": 5.104, "c": 5.064}, "sites": [["Nb", "1a", 0, 0, 0], ["Nb", "4k", 0.249, 0.5, 0.2554], ["V", "1d", 0, 0, 0.5], ["Rh", "2g", 0, 0.5, 0.7533]], "relaxed_in": "r²SCAN", "before_relaxation": {"source": "a calculated one from the Open Quantum Materials Database", "space_group": "P-4m2", "cell": {"a": 5.131, "c": 5.072}, "sites": [["Nb", "1a", 0, 0, 0], ["Nb", "4k", 0.2489, 0.5, 0.2527], ["V", "1d", 0, 0, 0.5], ["Rh", "2g", 0, 0.5, 0.7474]]}}, "values": {"formation_energy_eV_per_atom": -0.294, "energy_above_hull_meV_per_atom": 29, "cohesive_energy_eV_per_atom": 6.26, "band_gap_eV": 0.0, "states_at_fermi_level_per_eV_per_atom": 0.57, "unenhanced_sommerfeld_coefficient_mJ_per_K2_per_mol_of_atoms": 1.35, "density_g_per_cm3": 9.08, "volume_Å3_per_atom": 16.49, "magnetic_order": "ferromagnetic", "kind_of_order_is_decided_in_this_method": false, "net_moment_μB_per_formula_unit": 0.51, "dimensions_of_bonding": 3, "is_polar": false, "nearest_neighbours_Å": {"Nb–V": 2.53, "Nb–Nb": 2.54, "Nb–Rh": 2.82}, "neighbours": {"Nb1": "2 V at 2.53 Å (180° apart), 4 Rh at 2.84 Å and 8 Nb at 3.13 Å", "Nb2": "8 Nb (2 at 2.54 to 2.56 and 6 at 3.07 to 3.16 Å), 4 Rh (1 at 2.82, 1 at 2.84 and 2 at 2.86 Å) and 2 V at 3.11 Å", "V": "10 Nb (2 at 2.53 and 8 at 3.11 Å, the nearest two 180° apart) and 4 Rh at 2.86 Å", "Rh": "10 Nb (2 at 2.82, 4 at 2.84 and 4 at 2.86 Å) and 2 V at 2.86 Å [icosahedron]"}, "lowest_mixture_of_other_formulas": [{"formula": "Nb3Rh", "space_group": "Pm-3n", "share_of_atoms": 0.833, "formation_energy_eV_per_atom": -0.315, "structure_is_from": "the Materials Project"}, {"formula": "V3Rh", "space_group": "Pm-3n", "share_of_atoms": 0.167, "formation_energy_eV_per_atom": -0.365, "structure_is_from": "the Materials Project"}], "energy_above_that_mixture_meV_per_atom": 29}, "notes_on_the_results": {"notes": ["Another state ties with parallel spins, which are shown by convention.", "The magnetic order is undecided, since the lowest states are too close to rank with confidence."]}, "run_times": {"relaxation_and_ground_state": ["The learned potential PET-OMat, first guess at the structure, which DFT may not use (8 atoms): 11 s on 4 vCPUs (AMD EPYC).", "r²SCAN single point, 13 runs: from 10 s (8 atoms, 250 k-points, light settings) to 51 s (8 atoms, 640 k-points, spin-polarised) on 4 vCPUs (AMD EPYC), summing to 6.0 min.", "r²SCAN single point, 2 runs (16 atoms, spin-polarised): 31 s (384 k-points) and 35 s (128 k-points, light settings) on 16 vCPUs (AMD EPYC).", "r²SCAN relaxation (8 atoms, 288 k-points, 5 steps): 23 s on 4 vCPUs (AMD EPYC).", "r²SCAN relaxation, 3 runs: from 13 s (8 atoms, 640 k-points, 4 steps) to 50 s (16 atoms, 384 k-points, spin-polarised, 4 steps) on 16 vCPUs (AMD EPYC), summing to 81 s.", "r²SCAN single point (16 atoms, 128 k-points, spin-polarised, light settings): 2.6 min on 4 vCPUs (AMD EPYC).", "r²SCAN single point (16 atoms, 128 k-points, spin-polarised, light settings): 2.0 min on 16 vCPUs (AMD EPYC).", "r²SCAN single point with band energies (8 atoms, 768 k-points, bands at 168 k-points, spin-polarised): 26 s on 16 vCPUs (AMD EPYC).", "Together these used 1.9 vCPU-hours."]}}